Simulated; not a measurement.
{"formula": "La8FeCu2", "space_group": "C2/m", "property": "Bader charges", "method": {"name": "r²SCAN, with Bader's analysis of the density", "program": "our DFT code", "known_error": "In our tests on over 100 crystals, our DFT code's and VASP's mean charges of an element differed by 0.01 e in the median, and by about 0.3 e at most, in perchlorates, where our DFT code's match a calculation with all the electrons."}, "notes": ["Sites are numbered by element in the order of the structure's list, and are given only where an element's atoms differ by 0.05 e or more.", "A Bader charge is not an oxidation state: in a salt it's usually smaller, and in an alloy it also counts how the atoms share the space.", "Our own script averages the atoms' charges, and gives any maximum of the density on a bond between two like atoms of a non-metal or metalloid to those atoms.", "The remaining notes are on the crystal's structure and ground state.", "r²SCAN puts the magnetic metals Cr, Fe and Co too low in energy beside many of their compounds, so one that has been made can seem unstable, most of all where that element is among its competing phases.", "r²SCAN can give a metal moments that are too large, or that the real one lacks, and can choose the wrong order."], "caution": "Some of these results are doubtful; see the notes after them.", "structure": {"cell": {"a": 19.327, "b": 4.015, "c": 8.86, "beta": 91.76}, "sites": [["La", "4i", 0.0949, 0, 0.4968], ["La", "4i", 0.1485, 0, 0.9923], ["La", "4i", 0.2659, 0, 0.6719], ["La", "4i", 0.4999, 0, 0.7984], ["Fe", "2a", 0, 0, 0], ["Cu", "4i", 0.3401, 0, 0.2788]], "relaxed_in": "r²SCAN", "starting_structure": "a calculated one from the Alexandria database"}, "values": {"mean_charges_e": null}, "ground_state": {"method": "r²SCAN", "program": "our DFT code", "energy_above_hull_meV_per_atom": 116, "magnetic_order": "antiferromagnetic"}, "notes_on_the_results": {"notes": ["A run for this analysis departs from the ground state's: a moment differs by 0.89 μB. So one of the two isn't converged, or they are in different states. For that reason its figures, which follow, don't count as the crystal's values.", "Bader charges, in e, as each element's mean: La +0.56, Fe −1.46 and Cu −1.51.", "Where an element's atoms differ, their charges by site are: La1 +0.36, La2 +0.88, La3 +0.37 and La4 +0.63.", "The atoms' regions have mean volumes, in Å³, of: La 32.9, Fe 24.3 and Cu 28.1.", "The remaining notes are on the crystal's structure and ground state.", "In its magnetic order, a distortion shifts atoms by up to 0.02 Å, which is averaged out in the structure that is given."]}, "run_times": {"this_property": ["Our DFT code, r²SCAN single point with Bader charges, 2 runs (22 atoms, 144 k-points, spin-polarised): 7.6 to 17 min each on 16 vCPUs."]}}